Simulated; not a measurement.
{"formula": "CaSb4Te7", "space_group": "P-3m1", "property": "relaxed structure and formation energy", "method": {"name": "r²SCAN+rVV10", "program": "our DFT code", "known_error": "On layered crystals in our tests, it missed measured formation enthalpies by 0.08 eV per atom and volumes by 1.9% on average. Its competing phases and elements may have used one too. Put on one zero, their energies agreed within 0.13 meV per atom in nine of ten, but about one magnetic run in fifty ended in another state."}, "notes": ["A learned potential took the relaxation's first steps, and DFT finished it. No distortion of lower symmetry was looked for, except any that an order of spins or orbitals brings, so the crystal may be unstable against one.", "The hull is built from a list of measured and predicted phases of these elements, in the same method. Most of those were relaxed by a learned potential and then loosely by DFT, which in a few left the potential's cell as it was.", "A label such as Sb1 counts that element's sites, in the structure's order.", "The formation energy is relative to fcc Ca, rhombohedral Sb and trigonal Te.", "Our list of phases has no other structure of this formula, so none was compared.", "Without spin–orbit coupling, a narrow gap in r²SCAN+rVV10 of a compound of Sb, Te, Hg or Tl can be too wide as well as too narrow.", "With spin–orbit coupling a gap in r²SCAN+rVV10 is usually too narrow, so it needn't be nearer the real one than the gap without."], "caution": "Some of these results are doubtful; see the notes after them.", "structure": {"cell": {"a": 4.317, "c": 24.433}, "sites": [["Ca", "1a", 0, 0, 0], ["Sb", "2d", "1/3", "2/3", 0.1604], ["Sb", "2d", "1/3", "2/3", 0.4197], ["Te", "1b", 0, 0, 0.5], ["Te", "2c", 0, 0, 0.2282], ["Te", "2d", "1/3", "2/3", 0.6491], ["Te", "2d", "1/3", "2/3", 0.9218]], "relaxed_in": "r²SCAN+rVV10", "before_relaxation": {"source": "a calculated one, made by putting other elements into a structure from the Materials Project or the Crystallography Open Database and relaxing it with the learned potential PET-OMat", "space_group": "P-3m1", "cell": {"a": 4.397, "c": 25.34}, "sites": [["Ca", "1a", 0, 0, 0], ["Sb", "2d", "1/3", "2/3", 0.1545], ["Sb", "2d", "1/3", "2/3", 0.4238], ["Te", "1b", 0, 0, 0.5], ["Te", "2c", 0, 0, 0.2185], ["Te", "2d", "1/3", "2/3", 0.6414], ["Te", "2d", "1/3", "2/3", 0.9244]]}}, "values": {"formation_energy_eV_per_atom": -0.407, "energy_above_hull_meV_per_atom": 21, "cohesive_energy_eV_per_atom": 2.98, "band_gap_eV": 0.45, "gap_is_direct": true, "least_direct_gap_eV": 0.45, "density_g_per_cm3": 5.98, "volume_Å3_per_atom": 32.86, "magnetic_order": "none", "formation_energy_with_spin_orbit_eV_per_atom": -0.397, "band_gap_with_spin_orbit_eV": 0.0, "states_at_fermi_level_with_spin_orbit_per_eV_per_atom": 0.003, "dimensions_of_bonding": 2, "is_polar": false, "nearest_neighbours_Å": {"Sb–Te": 2.99, "Ca–Te": 3.14}, "neighbours": {"Ca": "6 Te at 3.14 Å [CaTe₆ octahedron, angles 87 to 93°]", "Sb1 and Sb2": "6 Te at 2.99 to 3.20 Å [SbTe₆ octahedron, angles 85 to 92°]", "Te1": "6 Sb at 3.17 Å", "Te2 and Te3": "3 Sb at 2.99 to 3.01 Å", "Te4": "3 Ca at 3.14 Å and 3 Sb at 3.20 Å"}, "lowest_mixture_of_other_formulas": [{"formula": "Sb2Te3", "space_group": "R-3m", "share_of_atoms": 0.833, "formation_energy_eV_per_atom": -0.128, "structure_is_from": "the Materials Project"}, {"formula": "CaTe", "space_group": "Fm-3m", "share_of_atoms": 0.167, "formation_energy_eV_per_atom": -1.927, "structure_is_from": "the Materials Project"}], "energy_above_that_mixture_meV_per_atom": 21}, "notes_on_the_results": {"notes": ["The values with spin–orbit coupling rest on a further run, with no atom moved. All the others leave it out. In our tests on six compounds, our DFT code and VASP differed by 0.01 eV per atom on average in the coupling's effect on the formation energy. The states at the Fermi level that it has with the coupling are averaged over about 0.1 eV, and the mesh of k-points doesn't resolve so few.", "With a gap as narrow as this crystal's, r²SCAN+rVV10 can put the wrong valley lowest, as it does in Ge.", "Through its 6 Te, Ca shares edges with 6 Ca and 6 Sb, and corners with 6 Sb. Through its 6 Te, Sb1 shares edges with 3 Ca and 6 Sb, and corners with 3 Ca. Through its 6 Te, Sb2 shares edges with 9 Sb, and corners with 3 Sb (Sb–Te–Sb 180°).", "The strongest bonds, judged by their lengths, form layers, and the shortest contact between those is Te–Te at 3.90 Å.", "No moments survive from a start with parallel spins.", "The band gap is direct, at Γ.", "With spin–orbit coupling any gap is at most 0.04 eV."]}, "run_times": {"relaxation_and_ground_state": ["The learned potential PET-MAD, first guess at the structure, which DFT may not use (12 atoms): 13 s on 4 vCPUs (AMD EPYC).", "Our DFT code, r²SCAN+rVV10 single point, 2 runs (12 atoms): 13 s (36 k-points) and 20 s (27 k-points, spin-polarised) on 4 vCPUs (AMD EPYC).", "Our DFT code, r²SCAN+rVV10 relaxation, 2 runs (12 atoms): 12 s (144 k-points, 4 steps) and 25 s (98 k-points, 7 steps) on 16 vCPUs (AMD EPYC).", "Our DFT code, r²SCAN+rVV10 single point with band energies (12 atoms, 98 k-points, bands at 71 k-points): 17 s on 16 vCPUs (AMD EPYC).", "Our DFT code, r²SCAN+rVV10 single point with band energies (12 atoms, 98 k-points, bands at 4 k-points): 18 s on 4 vCPUs (AMD EPYC).", "Our DFT code, r²SCAN+rVV10+SOC single point with band energies (12 atoms, 36 k-points, bands at 9 k-points): 17 s on 16 vCPUs (AMD EPYC).", "Our DFT code, r²SCAN+rVV10+SOC single point with density of states (12 atoms, 98 k-points, 784-point k-mesh for the density of states): 4.8 min on 16 vCPUs (AMD EPYC).", "Together these used 1.7 vCPU-hours."]}}